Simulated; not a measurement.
{"formula": "SrCaS2", "space_group": "P6_3/mmc", "property": "relaxed structure and formation energy", "method": {"name": "r²SCAN+rVV10", "program": "dft"}, "notes": ["A learned potential took the relaxation's first steps, and DFT finished it. No distortion of lower symmetry was looked for, except any that an order of spins or orbitals brings, so the crystal may be unstable against one.", "The hull is built from a list of measured and predicted phases of these elements, in the same method. Most of those were relaxed by a learned potential and then loosely by DFT, which in a few left the potential's cell as it was.", "The formation energy is relative to fcc Sr (ferromagnetic in r²SCAN+rVV10, unlike the real metal; the moments lower that metal by about 8 meV per Sr atom), fcc Ca and orthorhombic S₈.", "The gap in r²SCAN+rVV10 is typically 20 to 30% too narrow, by our tests."], "caution": "Some of these results are doubtful; see the notes after them.", "values": {"formation_energy_eV_per_atom": -2.425, "energy_above_hull_meV_per_atom": 63, "cohesive_energy_eV_per_atom": 5.0, "band_gap_eV": 2.55, "gap_is_direct": false, "least_direct_gap_eV": 3.2, "density_g_per_cm3": 3.19, "volume_Å3_per_atom": 24.95, "magnetic_order": "none", "dimensions_of_bonding": 3, "is_polar": false, "nearest_neighbours_Å": {"Ca–S": 2.86, "Sr–S": 2.99}, "neighbours": {"Sr": "6 S at 2.99 Å [SrS₆ trigonal prism]", "Ca": "6 S at 2.86 Å [CaS₆ octahedron]", "S": "3 Ca at 2.86 Å and 3 Sr at 2.99 Å"}, "lowest_mixture_of_other_formulas": [{"formula": "CaS", "space_group": "Fm-3m", "share_of_atoms": 0.5, "formation_energy_eV_per_atom": -2.485, "structure_is_from": "the Materials Project"}, {"formula": "SrS", "space_group": "Fm-3m", "share_of_atoms": 0.5, "formation_energy_eV_per_atom": -2.489, "structure_is_from": "the Materials Project"}], "energy_above_that_mixture_meV_per_atom": 63}, "structure": {"cell": {"a": 4.08, "c": 13.842}, "sites": [["Sr", "2c", "1/3", "2/3", 0.25], ["Ca", "2a", 0, 0, 0], ["S", "4f", "1/3", "2/3", 0.6166]], "relaxed_in": "r²SCAN+rVV10", "before_relaxation": {"source": "a calculated one from the Alexandria database", "space_group": "P6_3/mmc", "cell": {"a": 4.114, "c": 13.929}, "sites": [["Sr", "2c", "1/3", "2/3", 0.25], ["Ca", "2a", 0, 0, 0], ["S", "4f", "1/3", "2/3", 0.6168]]}}, "notes_on_the_results": {"notes": ["Through its 6 S, Sr shares edges with 6 Sr and 6 Ca, and corners with 6 Ca. Through its 6 S, Ca shares edges with 6 Sr and 6 Ca, and corners with 6 Sr.", "Another structure of this formula, one from Alexandria in space group R-3m, lies 50 meV per atom below the crystal. That structure has a formation energy of −2.475 eV per atom and 25.0 Å³ per atom, and is listed with 4 atoms in its primitive cell. On its own mesh of k-points, that structure's gap is 2.8 eV in r²SCAN+rVV10.", "No moments survive from a start with parallel spins.", "The band gap is indirect, from Γ to M. The least direct gap lies at M."], "on_the_method": {"known_error": "On compounds with a large volume per atom in our tests, it missed measured formation enthalpies by 0.06 eV per atom and volumes by 1.7% on average. Its competing phases and elements may have used any of our builds. Put on one zero, their energies agreed within 0.13 meV per atom in nine of ten, but about one magnetic run in fifty ended in another state."}}, "run_times": {"relaxation_and_ground_state": ["The learned potential PET-MAD, first guess at the structure, which DFT may not use (8 atoms): 13 s on 4 vCPUs (AMD EPYC).", "r²SCAN+rVV10 single point, 2 runs (8 atoms): 6 s (243 k-points) and 8 s (72 k-points, spin-polarised) on 4 vCPUs (AMD EPYC).", "r²SCAN+rVV10 relaxation (8 atoms, 72 k-points, 5 steps): 10 s on 4 vCPUs (AMD EPYC).", "r²SCAN+rVV10 single point with band energies, 2 runs (8 atoms, 72 k-points): 12 s (bands at 47 k-points) and 17 s (bands at 8 k-points) on 4 vCPUs.", "Together these used 4.4 vCPU-minutes."]}}